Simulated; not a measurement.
{"title": "Selective deposition: Al(iBu)₃ [triisobutylaluminium] on a layer of the inhibitor SiMe₃(NMe₂) [(dimethylamino)trimethylsilane] on methylated amorphous SiO₂ (a model of SiOCH), with 2.8 Si–CH₃ and 1.4 OH per nm²", "layer": {"each_molecule_binds_by": "SiMe₃(NMe₂) + H* → SiC₃H₉* + C₂H₇N", "molecules_in_the_full_cell": 1, "molecules_per_nm2": 0.7, "note": "The layer is taken as given here, whether or not it would form and last at a process's temperature."}, "notation": "A star marks what is bound to the surface, and an inhibitor's group is written as its formula in square brackets.", "series": [{"series": "Selective deposition: Al(iBu)₃ [triisobutylaluminium] on a layer of SiMe₃(NMe₂) [(dimethylamino)trimethylsilane] on each surface", "what_changes": "the surface"}, {"series": "Selective deposition: each precursor on a layer of SiMe₃(NMe₂) [(dimethylamino)trimethylsilane] on methylated amorphous SiO₂ (a model of SiOCH), with 2.8 Si–CH₃ and 1.4 OH per nm²", "what_changes": "the precursor"}, {"series": "Selective deposition: Al(iBu)₃ [triisobutylaluminium] on a layer of each inhibitor on methylated amorphous SiO₂ (a model of SiOCH), with 2.8 Si–CH₃ and 1.4 OH per nm²", "what_changes": "the inhibitor"}], "method": {"slab": "The slab was cut from a glass that the learned potential PET-MAD-S 1.6 quenched from the melt, and that r²SCAN+rVV10 relaxed to zero stress. Its lower part is held, and the cut bonds there are capped with H or OH. That potential chose which silanols to condense, and CH₃ then took the place of four of the six OH that were left. One OH lies in the open, and the other is sheltered, on a Si that also bears a CH₃. r²SCAN+rVV10 relaxed that, and found none of a learned potential's annealed forms lower. Learned potentials proposed the layer's packing. For this record DFT relaxed all but the 34 held atoms of the slab's 121 (Si₃₀C₇H₂₈O₅₆), in a periodic cell of 12.05 by 12.04 Å at 91° (1.45 nm²) that is 30 Å high.", "dft": "Plane-wave PAW DFT, with a cutoff of 540 eV (around which the plane waves fade out), the Γ point alone, Gaussian smearing of 0.01 eV and a dipole correction. Each gas is one molecule in a box, at the same cutoff. Structures were converged on r²SCAN+rVV10's own forces, to 0.05 eV/Å, or at worst 0.1, unless a doubt says otherwise, by our optimiser, in which a learned potential only chooses the next point. Each energy is then a single point with a search for lower electronic states, magnetic ones included. The values in HSE06-D3(BJ), optB88-vdW, rev-vdW-DF2 and ωB97M-V are such single points on r²SCAN+rVV10's structures, and not those methods' own minima or saddles.", "search": "The structures were proposed by the potential PET-MAD (PET-MAD-S 1.6, learned from r²SCAN without spin), with D3(BJ) added. For binding, the whole precursor was dropped on the layer from up to 32 starts, and the lowest were briefly annealed with the layer. A reaction's own start counts as bound too, unless the potential's way in to it has a hump that would hinder it. A lower start behind such a hump is noted, or listed as a reaction if it binds by over 1.8 eV. Each search's energies count from the lowest, in DFT, of a few forms of the layer alone, among them any lower one that it had itself made. These reactions were searched, unless a note says otherwise: the sort that is fastest on the clean face and up to two others, at the roomiest places that the layer leaves, and the likeliest of a few sorts of attack on the inhibitor. For each, the precursor was lowered into the layer from up to 32 starts, held with its bonds half made, and annealed. The lowest structures were climbed to saddles, or scanned along those bonds. Where the top was low, the precursor was also drawn back out by stages, to look for a higher point on its way in. DFT then converged the best path's top and its products, but didn't follow the path between them. A saddle has a negative curvature in DFT along the reacting bonds, and may have soft unstable motions besides. Where none was reached, the top is a structure that springs held, without the springs' energy, which can lie above or below the true saddle. Where the way in has a top too, the values are for the one whose free energy at 500 K is estimated to be higher, and each rate takes whichever is higher by its own method and temperature. A second learned potential also annealed some of the best structures, and its structure is used where DFT found that clearly lower. A lower pose or path, or another reaction altogether, may exist.", "states": "All of these are r²SCAN+rVV10's, unless a key names another method. An atom's number is its place in the cell, and a bonded neighbour is any atom within about 1.3 times the sum of the covalent radii, which at a saddle can be a mere contact. Energies count from the surface before the step, with any arriving gas far away. A slab's gap and edges are those of the whole thin slab at its k-points, surface states and underside included, so they aren't the material's own. The dipole is the whole cell's, and is positive where its positive end is on top. The room above a site is the mean distance to the inhibitors' nearest heavy atom from points 1.5, 3 and 4.5 Å above it, each counted up to 6 Å. Positions are those of the precursor and the atoms that hold it, with the vacuum along +z.", "rates": "Rates are by transition-state theory, from each named method's energies on r²SCAN+rVV10's structures, with a value for each temperature. The spread is the range of the methods' logarithms. rev-vdW-DF2 and optB88-vdW are close kin, so their agreement shows little. Gases are ideal, with their translation, rigid rotation, symmetry number and spin. Calculated vibrations are r²SCAN+rVV10's harmonic ones, of the whole molecule and of the surface's light atoms that it engages. A small imaginary one counts as real, and any under 50 cm⁻¹ is raised to that. Estimated vibrations come from a rule of ours, which turns a gas's rigid motions into soft vibrations and is fitted to calculated ones, so their prefactors are only typical ones. On 919 calculated states, most of them outside that fit, it misses the free energy's thermal part by 12% on average (about 13-fold in a rate at 280 °C), and by far more with bulky ligands, so it's shifted to match a like calculated state where there is one. For a bulky precursor that is bonded or reacting on an insulator's layer, that shift instead comes from fits of ours to how tightly its structure is held, made on about 4,000 calculated states. With each face left out in turn, they miss those states' thermal part by 5% on average (about threefold in a rate at 250 °C). They're less sure in the most crowded states, and at a top that is no saddle. Every site is taken to cover 0.2 nm², to match the calculated one, to ignore its neighbours and to trap each molecule that strikes it while it's empty. Desorption follows from that by detailed balance. “At once” marks a constant over kT/h, about 10¹³ s⁻¹, where this theory fails and no spread is given. A reaction's rate is how fast an unreacted site is converted for good, if that were its only reaction. A product can fall back until its by-product leaves, or until a further step uses it up, which is assumed to take a second. Only the time that a site spends unreacted is counted, so a rate can exceed that step's. The rate includes the wait for a molecule, so it can't exceed the collisions, and methods that all reach that limit may still differ on the barrier. Tunnelling, other conformers and a weakly bound molecule's free gliding are left out, so the spread isn't the whole error. These are single steps on an ideal face, and not rates of growth."}, "known_errors": ["This method's transition states missed our check against measurements: r²SCAN+rVV10 put 18 of 19, mostly of small molecules on silicon and metals, lower against the gas than experiments do, and was off by 0.38 eV on average (76% of their mean size, or 3.7 decades in a rate at 250 °C), and rev-vdW-DF2 by 0.30 eV (59%). A second check judged r²SCAN+rVV10's mean errors by pass marks that we fixed beforehand. Its measurements are mostly of small molecules, and its desorptions mostly of weakly bound ones, near 200 K. The 55 free-energy barriers to desorption from metals were 22% off, mostly too high, which passes, but is no better than guessing one value for all (rev-vdW-DF2 was 30% off, mostly too low, and misses). Without Au and Ag r²SCAN+rVV10's error is 32%, which would miss. The 31 on bare oxides and graphite were 18% off, which passes (rev-vdW-DF2 was 29% off, and misses). The 20 prefactors of desorption were 1.5 decades off, mostly too high, which only just passes, but is no better than guessing one value for all. The 16 free-energy barriers to a first reaction on metals were 26% off, mostly too low, which misses (rev-vdW-DF2 was 26% off, mostly too low, and misses). The 14 free-energy barriers to a layer's decomposition on metals were 51% off, mostly too high, which misses, and is no better than guessing one value for all (rev-vdW-DF2 was 50% off, and misses). The worst was four times too high, in a perfect layer that left its fragments no free site, and 3 more layers gave no value. The 10 chances that a precursor reacts at a collision were 4.2 decades off, too high in 8, which misses, and is no better than guessing one value for all (rev-vdW-DF2 was 4.0 decades off, too high in 8, and misses). About half of those references are our estimates from the dose that saturates a face, whereas the calculation is for its best site. The 12 chances that H₂ or CH₄ reacts at a collision with a metal were 1.6 decades off, too high in 12, which passes (rev-vdW-DF2 was 1.0 decades off, too high in 10, and passes). The 43 full layers' densities were 27% off, which misses. On metals the outcome was right for 42 of 43 molecules that react on heating, and 18 of 27 that leave whole, which misses. Another 5 of its slowest cases hadn't ended. No rate was checked for a precursor of Mo, Ru or Hf, on a native oxide, or for any precursor on a layer.", "The layer is one packing in a small periodic cell, on an ideal slab, and a missing molecule repeats in every cell. A real layer has a range of gaps, and boundaries and dirt, and can spread aside to make room. A co-reactant can also change it, as by hydrolysing a silane's remaining ligands. So these numbers don't say whether a real film grows. No barrier in a layer has been checked against a measurement.", "Forty cases on layers were searched again, from another seed and with twice the effort. In r²SCAN+rVV10, 76 bound states moved by 0.06 eV on average (5% of the binding), and three were lower by 0.2 to 0.9 eV. 126 reactions' tops moved by 0.15 eV (13% of their mean distance from the gas's level): 12 were lower by 0.2 to 1.3 eV, and 14 higher by 0.2 to 1.0. So the fastest rate at 250 °C moved over a hundredfold on 17 of 75 faces. Both searches share their potentials and their rules for sites, and can miss the same path.", "Outside the rates, energies are electronic ones, extrapolated to no smearing, with no zero-point, thermal or entropy terms and no spin–orbit coupling. They hold for this slab and coverage, and the slab's size wasn't varied for this case.", "These are calculated steps on ideal slabs, and no forecast of whether or where a film grows, even where the methods agree. A rule that we built on such steps called 22 of 50 published cases of selective deposition rightly (44%), where always saying “no selectivity” gets 25.", "The SiOCH slab may not be in its lowest form. "], "doubts": ["This is one patch of 1.5 nm² of one glass, whose sites differ from each other and from other patches'. It has strained small rings, and hollows about 5 Å deep. Its methyls are all on top, where a real low-k film also has them inside, and often pores."], "on_the_full_layer": {"the_layer_alone": {"room_above_the_roomiest_site_Å": 6.0, "gap_eV": {"r²SCAN+rVV10": 5.81, "HSE06-D3(BJ)": 6.68}, "band_edges_from_the_vacuum_eV": {"r²SCAN+rVV10": {"highest_filled": -7.05, "lowest_empty": -1.24}, "HSE06-D3(BJ)": {"highest_filled": -7.72, "lowest_empty": -1.04}}, "dipole_e_Å": 0.0}, "binding": {"value": {"quantity": "adsorption energy of the whole precursor, which is negative where it binds", "eV": {"r²SCAN+rVV10": -0.83, "HSE06-D3(BJ)": -0.98, "optB88-vdW": -1.21, "rev-vdW-DF2": -0.8, "ωB97M-V": -0.97}, "agreement": "The slab's 5 methods with dispersion agree on the sign, and span 0.41 eV, or 49% of r²SCAN+rVV10's value."}, "held_by": "no bond or hydrogen bond, going by distances", "shortest_distances_Å": {"its H to the face's H": 2.16}, "height_of_its_Al_above_the_undisturbed_layer's_highest_heavy_atom_Å": -0.7, "bader_charge_of_the_bound_molecule_e": 0.02}, "reactions": [{"sort": "exchange of its iBu with the face's O–H", "equation": "O–H* + Al(iBu)₃ → O–Al(iBu)₂* + isobutane"}, {"sort": "an attack across the Si–O bond that anchors the inhibitor", "equation": "O–[C₃H₉Si]* + Al(iBu)₃ → O–Al(iBu)₂* + [C₃H₉Si]iBu", "outcome": "DFT converged a saddle, which in the learned potential leads from the whole precursor to the products. On the way in between the inhibitors, the potential found no hump that lay above both its own top of the reaction and a level 1.1 eV under the gas.", "values": [{"quantity": "energy of the saddle, from the layer and the gas apart", "eV": {"r²SCAN+rVV10": 1.0, "HSE06-D3(BJ)": 0.98, "optB88-vdW": 0.78, "rev-vdW-DF2": 1.15, "ωB97M-V": 0.86}, "agreement": "The slab's 5 methods with dispersion agree on the sign, and span 0.37 eV, or 37% of r²SCAN+rVV10's value."}, {"quantity": "barrier, from the bound precursor to the saddle", "eV": {"r²SCAN+rVV10": 1.83, "HSE06-D3(BJ)": 1.96, "optB88-vdW": 1.99, "rev-vdW-DF2": 1.94, "ωB97M-V": 1.83}, "agreement": "The slab's 5 methods with dispersion span 0.16 eV, or 9% of r²SCAN+rVV10's value."}, {"quantity": "reaction energy with all the products on the surface, from the layer and the gas apart", "eV": {"r²SCAN+rVV10": -1.2, "HSE06-D3(BJ)": -1.32, "optB88-vdW": -1.56, "rev-vdW-DF2": -1.19, "ωB97M-V": -1.31}, "agreement": "The slab's 5 methods with dispersion agree on the sign, and span 0.37 eV, or 31% of r²SCAN+rVV10's value."}, {"quantity": "reaction energy with its last product in the gas, from the layer and the gas apart", "eV": {"r²SCAN+rVV10": -0.69, "HSE06-D3(BJ)": -0.72, "optB88-vdW": -0.8, "rev-vdW-DF2": -0.7, "ωB97M-V": -0.7}, "agreement": "The slab's 5 methods with dispersion agree on the sign, and span 0.11 eV, or 16% of r²SCAN+rVV10's value."}], "states": [{"state": "the reaction's top", "energy_eV": 1.0, "lengths_Å": {"Si109–C126": 2.56, "Al122–O106": 1.93, "Si109–O106": 1.94, "Al122–C126": 2.07}, "height_of_its_Al_above_the_undisturbed_layer's_highest_heavy_atom_Å": -0.8, "bonded_neighbours_Å": {"O106": "Si71 1.64, Si109 1.94, Al122 1.93", "Si109": "C114 1.87, C118 1.88, C110 1.88, O106 1.94", "Al122": "O106 1.93, C139 1.97, C152 2.00, C126 2.07", "C126": "H135 1.10, H134 1.11, C124 1.54, Al122 2.07"}, "bader_charges_e": {"O106": -1.72, "Si109": 2.88, "Al122": 2.4, "C126": -0.7}, "gap_eV": {"r²SCAN+rVV10": 3.89, "HSE06-D3(BJ)": 4.68}, "dipole_e_Å": -0.37}, {"state": "the products on the surface", "energy_eV": -1.2, "lengths_Å": {"Si109–C126": 1.89, "Al122–O106": 1.72, "Si109–O106": 5.26, "Al122–C126": 3.64}, "height_of_its_Al_above_the_undisturbed_layer's_highest_heavy_atom_Å": -1.0, "bonded_neighbours_Å": {"O106": "Si71 1.59, Al122 1.72", "Si109": "C114 1.87, C118 1.88, C110 1.88, C126 1.89", "Al122": "O106 1.72, C152 1.95, C139 1.96", "C126": "H135 1.10, H134 1.10, C124 1.54, Si109 1.89"}, "bader_charges_e": {"O106": -1.69, "Si109": 2.92, "Al122": 2.38, "C126": -0.7}, "gap_eV": {"r²SCAN+rVV10": 4.75, "HSE06-D3(BJ)": 5.56}, "dipole_e_Å": -0.02}, {"state": "the surface without what leaves", "energy_eV": -0.69, "lengths_Å": {"Al122–O106": 1.72}, "height_of_its_Al_above_the_undisturbed_layer's_highest_heavy_atom_Å": -1.3, "bonded_neighbours_Å": {"O106": "Si71 1.59, Al122 1.72", "Al122": "O106 1.72, C152 1.95, C139 1.95"}, "bader_charges_e": {"O106": -1.69, "Al122": 2.38}, "gap_eV": {"r²SCAN+rVV10": 4.69, "HSE06-D3(BJ)": 5.49}, "dipole_e_Å": -0.02}]}], "rates": {"celsius": [150, 250, 350], "gas_pressure_Pa": 10, "log10_collisions_with_a_site_per_second": [4.3, 4.2, 4.2], "the_whole_molecule": {"vibrations": "estimated", "entropy_of_adsorption_J_per_mol_K_at_250_C_and_1_bar": -219, "desorption": {"log10_prefactor_per_second_at_250_C": 19.4, "arrhenius_activation_energy_eV_at_250_C": {"r²SCAN+rVV10": 0.72, "rev-vdW-DF2": 0.68, "optB88-vdW": 1.1, "HSE06-D3(BJ)": 0.87, "ωB97M-V": 0.86}, "log10_rate_constant_per_second": {"r²SCAN+rVV10": [10.8, 12.5, "at once"], "rev-vdW-DF2": [11.3, 12.8, "at once"], "optB88-vdW": [6.3, 8.9, 10.6], "HSE06-D3(BJ)": [9.1, 11.1, 12.4], "ωB97M-V": [9.2, 11.2, 12.5], "spread": [5.0, 3.9, null]}}, "log10_share_of_sites_taken_if_it_did_not_react": {"r²SCAN+rVV10": [-6.6, -8.3, -9.4], "rev-vdW-DF2": [-7.0, -8.6, -9.7], "optB88-vdW": [-2.1, -4.7, -6.4], "HSE06-D3(BJ)": [-4.8, -6.9, -8.2], "ωB97M-V": [-5.0, -7.0, -8.3], "spread": [4.9, 3.9, 3.3]}}, "reactions": [{"equation": "O–H* + Al(iBu)₃ → O–Al(iBu)₂* + isobutane"}, {"equation": "O–[C₃H₉Si]* + Al(iBu)₃ → O–Al(iBu)₂* + [C₃H₉Si]iBu, where the inhibitor's group is in square brackets", "vibrations": "estimated", "over_its_transition_state_from_the_bound_molecule": {"log10_prefactor_per_second_at_250_C": 11.0, "log10_rate_constant_per_second": {"r²SCAN+rVV10": [-10.8, -6.6, -3.8], "rev-vdW-DF2": [-12.1, -7.7, -4.7], "optB88-vdW": [-12.7, -8.2, -5.1], "HSE06-D3(BJ)": [-12.3, -7.9, -4.9], "ωB97M-V": [-10.8, -6.6, -3.8], "spread": [1.9, 1.6, 1.3]}}, "log10_rate_per_site_per_second_if_it_were_the_only_reaction": {"r²SCAN+rVV10": [-17.4, -14.9, -13.2], "rev-vdW-DF2": [-19.1, -16.4, -14.4], "optB88-vdW": [-14.8, -12.8, -11.5], "HSE06-D3(BJ)": [-17.1, -14.7, -13.1], "ωB97M-V": [-15.7, -13.6, -12.1], "spread": [4.3, 3.6, 2.9]}}]}}, "run_times": ["annealing of the layer with the learned potential PET-MAD and D3(BJ) (121 atoms): 353 s on 16 vCPUs (AMD EPYC).", "search for the precursor's poses on the layer with the learned potential PET-MAD and D3(BJ) (161 atoms): 1,252 s on 16 vCPUs (AMD EPYC).", "search for the precursor's reaction in the layer with the learned potential PET-MAD and D3(BJ), 2 runs (161 atoms): 3,842 to 4,279 s each on 16 vCPUs (AMD EPYC).", "r²SCAN+rVV10 relaxation of a molecule in the DFT code, with the learned potential PET-MAD choosing the steps (40 atoms): 52 s on 16 vCPUs (AMD EPYC).", "r²SCAN+rVV10 single point of a molecule in the DFT code, with a search for lower electronic states (40 atoms): 102 s on 16 vCPUs (Intel Xeon).", "r²SCAN+rVV10 relaxation, with the learned potential PET-MAD choosing the steps, 12 runs (121 to 161 atoms): 27 to 199 s each on 16 vCPUs (AMD EPYC, Intel Xeon).", "anneals by molecular dynamics, and relaxations with a learned potential, and not DFT, 3 runs (161 atoms): 109 to 217 s each on one shared H100.", "r²SCAN+rVV10 single point, with a search for lower electronic states, 8 runs (121 to 161 atoms): 60 to 186 s each on 16 vCPUs (AMD EPYC, Intel Xeon).", "r²SCAN+rVV10 search for a saddle in the DFT code, with the learned potential PET-MAD choosing the steps, 3 runs (161 atoms): 188 to 924 s each on 16 vCPUs (Intel Xeon).", "r²SCAN+rVV10 relaxation of a molecule in the DFT code, with the learned potential PET-MAD choosing the steps, 2 runs (14 to 26 atoms): 28 to 54 s each on 8 vCPUs (AMD EPYC).", "r²SCAN+rVV10 single point of a molecule in the DFT code, with a search for lower electronic states, 2 runs (14 to 26 atoms): 51 to 288 s each on 8 vCPUs (Intel Xeon).", "rev-vdW-DF2 single point, with a search for lower electronic states (121 atoms): 50 s on 16 vCPUs (AMD EPYC).", "optB88-vdW single point, with a search for lower electronic states (121 atoms): 70 s on 16 vCPUs (AMD EPYC).", "HSE06-D3(BJ) single point, with a search for lower electronic states (121 atoms): 13 s on one H200.", "ωB97M-V single point, with a search for lower electronic states (121 atoms): 31 s on one H200.", "rev-vdW-DF2 single point of a molecule in the DFT code, with a search for lower electronic states (40 atoms): 29 s on 16 vCPUs (AMD EPYC).", "optB88-vdW single point of a molecule in the DFT code, with a search for lower electronic states (40 atoms): 38 s on 16 vCPUs (AMD EPYC).", "HSE06-D3(BJ) single point of a molecule in the DFT code, with a search for lower electronic states, 2 runs (26 to 40 atoms): 51 to 101 s each on 16 vCPUs (AMD EPYC, Intel Xeon).", "ωB97M-V single point of a molecule in the DFT code, with a search for lower electronic states, 2 runs (26 to 40 atoms): 252 to 415 s each on 16 vCPUs (Intel Xeon).", "rev-vdW-DF2 single point of a molecule in the DFT code, with a search for lower electronic states, 2 runs (14 to 26 atoms): 38 to 53 s each on 8 vCPUs (Intel Xeon).", "optB88-vdW single point of a molecule in the DFT code, with a search for lower electronic states, 2 runs (14 to 26 atoms): 34 to 37 s each on 8 vCPUs (AMD EPYC, Intel Xeon).", "HSE06-D3(BJ) single point of a molecule in the DFT code, with a search for lower electronic states (14 atoms): 55 s on 8 vCPUs (Intel Xeon).", "ωB97M-V single point of a molecule in the DFT code, with a search for lower electronic states (14 atoms): 130 s on 8 vCPUs (Intel Xeon).", "rev-vdW-DF2 single points on 7 structures in the DFT code, with a search for lower electronic states (161 atoms): 310 s on 16 vCPUs (AMD EPYC).", "optB88-vdW single points on 7 structures in the DFT code, with a search for lower electronic states (161 atoms): 1,090 s on 16 vCPUs (Intel Xeon).", "HSE06-D3(BJ) single points on 7 structures in the DFT code, with a search for lower electronic states (161 atoms): 1,849 s on 16 vCPUs (AMD EPYC).", "ωB97M-V single points on 7 structures in the DFT code, with a search for lower electronic states (161 atoms): 9,577 s on 16 vCPUs (Intel Xeon).", "r²SCAN+rVV10 force constants by finite differences in the DFT code, 5 runs (40 to 161 atoms): 110 to 6,667 s each on 16 vCPUs (AMD EPYC, Intel Xeon)."]}